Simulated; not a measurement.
{"formula": "Ti2CS", "space_group": "P6_3/mmc", "property": "relaxed structure and ground state", "method": {"name": "MS2", "program": "VASP 6.6.1", "in_general": "The crystal is relaxed with density functional theory in VASP, a plane-wave PAW code, using MS2, a meta-GGA functional, with spin. DFT starts from a learned potential's guess (PET-MAD or PET-OMat) where that lies near the starting structure, and from the starting structure too where the guess goes far. A few collinear magnetic orders are tried wherever a moment survives, and the relaxation keeps the starting symmetry unless such an order lowers it. All this is at 0 K, for perfectly ordered crystals, without zero-point energy, spin–orbit coupling, a Hubbard U or long-range dispersion forces. VASP gives the energies, forces and stresses, and our own optimiser moves the atoms and the cell, with the stress corrected for the finite cutoff. In our tests, runs on one structure settled in states up to 0.17 eV per atom apart, and volumes were up to 8% too small."}, "values": {"volume_Å3_per_atom": 12.38, "density_g_per_cm3": 4.69, "formation_energy_eV_per_atom": -1.351, "band_gap_eV": 0.0, "magnetic_order": "none"}, "structure": {"cell": {"a": 3.194, "c": 11.212}, "sites": [["Ti", "4f", "1/3", "2/3", 0.5988], ["C", "2a", 0, 0, 0], ["S", "2c", "1/3", "2/3", 0.25]], "relaxed_in": "MS2", "starting_structure": "a measured one from the Crystallography Open Database", "before_relaxation": {"space_group": "P6_3/mmc", "cell": {"a": 3.21, "c": 11.2}, "sites": [["Ti", "4f", "1/3", "2/3", 0.599], ["C", "2a", 0, 0, 0], ["S", "2c", "1/3", "2/3", 0.25]]}}, "measured": ["Measured at an unlisted temperature: a = 3.210 Å and c = 11.200 Å (Wyckoff, Crystal Structures, volume 1, 1963; COD 9008971). The relaxed volume is 0.9% smaller. In the measured cell, the relaxed fractional coordinates put every atom within 0.01 Å of its measured place."], "notes_on_the_results": {"notes": ["Relaxed Ti₂CS: space group P6_3/mmc, 8 atoms in the primitive cell, 12.38 Å³ per atom, 4.69 g/cm³", "Neighbours: Ti has 3 C at 2.15 Å, 3 S at 2.50 Å and 10 Ti (3 at 2.88, 6 at 3.19 and 1 at 3.39 Å) [TiC₃S₃ octahedron, angles 79 to 96°]. C has 6 Ti at 2.15 Å. S has 6 Ti at 2.50 Å.", "Formation energy: −1.351 eV per atom, from hcp Ti (space group P6_3/mmc), graphite (space group P6_3/mmc) and orthorhombic S₈ (space group Fddd).", "Magnetism: no moments. No lower state came from starting with parallel spins.", "Band gap (MS2): none, so it is a metal. Its electrons could fill whole bands, but these overlap the next by at least 0.93 eV. The density of states at the Fermi level, averaged over about 0.1 eV, is 0.23 per eV per atom."]}, "run_times": {"this_calculation": ["VASP, MS2 single point, 4 runs (8 atoms): from 72 s (300 k-points, light settings) to 3.7 min (588 k-points) on 4 vCPUs, summing to 8.3 min.", "The learned potential PET-OMat, finite-difference Hessian to precondition DFT's relaxation, 2 runs (8 atoms): 9 s each on 4 vCPUs (AMD EPYC).", "VASP, MS2 relaxation (8 atoms, 300 k-points, 4 steps): 5.8 min on 4 vCPUs (Intel Xeon).", "VASP, MS2 relaxation (8 atoms, 588 k-points, 3 steps): 3.9 min on 16 vCPUs (AMD EPYC).", "VASP, MS2 single point with band energies (8 atoms, 576 k-points, bands at 123 k-points): 8.0 min on 4 vCPUs (AMD EPYC).", "Together these used 2.5 vCPU-hours."]}}